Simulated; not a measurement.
{"formula": "Pd7Al2Si2", "space_group": "Imm2", "property": "optical response and colour of a metal", "method": {"name": "r²SCAN", "program": "dft", "known_error": "In our tests on 21 metals, its reflectance near 633 nm missed the measured one by 4 percentage points in the median, but by 19 to 28 in copper, TiN and AuAl₂, and in an earlier test by 38 in VN."}, "notes": ["The spectrum is that of independent particles, without local fields or spin–orbit coupling. The free electrons' damping isn't calculated, but taken as 0.1 eV. The transitions between bands are smeared by 0.1 eV, and their lifetimes, which would smooth peaks and dips, are left out.", "A reflectance is a flat surface's at normal incidence, and the colour is that of its mirror reflection in daylight. They and ε are means over polarisations. The film is free-standing and has that mean ε, and the sunlight is AM1.5G. The sphere is far smaller than the wavelength, and a value for a range is a mean over photon energy.", "The lowest plasmon is taken as the first energy at which ε₁ rises through zero with an ε₂ under 2, or under 5 if that zero is sharp. The strongest peak of energy loss can lie far higher. Over 8 eV ε₁ often grazes zero, so the plasmon can be many eV wide, and another zero could have counted. Its energy hasn't been tested against measurement."], "values": {"unscreened_plasma_energy_of_free_electrons_eV": 3.8, "least_unscreened_plasma_energy_over_polarisations_eV": 3.14, "polarisation_of_plasmon_and_onset": "along a", "lowest_plasmon_eV": 17.88, "interband_onset_eV": null, "reflectance_percent": {"450 nm": 49, "550 nm": 54, "633 nm": 54, "650 nm": 54}, "permittivity_at_633_nm": {"ε1": 0.12, "ε2": 20}, "interband_ε2": {"0.5 eV": 59, "0.75 eV": 51, "1 eV": 39, "1.25 eV": 27, "1.5 eV": 21, "2 eV": 20, "3 eV": 13, "5 eV": 6.4}, "colour_CIELAB": {"L*": 78, "a*": 0, "b*": 4, "C*": 4}, "sunlight_absorbed_by_an_opaque_piece_percent": 42, "daylight_through_a_10_nm_film_percent": 25, "width_of_hyperbolic_range_eV": 0.0, "absorption_of_a_small_sphere_in_water_um2_per_um3": {"400 to 700 nm": 17, "700 to 1350 nm": 5.5}, "mean_interband_ε2_from_800_to_2500_nm": 39}, "structure": {"cell": {"a": 3.792, "b": 11.701, "c": 7.223}, "sites": [["Pd", "2a", 0, 0, 0], ["Pd", "4d", 0, 0.1169, 0.3814], ["Pd", "4d", 0, 0.3229, 0.5917], ["Pd", "4d", 0, 0.3659, 0.1853], ["Al", "4d", 0, 0.2221, 0.892], ["Si", "2a", 0, 0, 0.6608], ["Si", "2b", 0, 0.5, 0.7473]], "relaxed_in": "r²SCAN", "starting_structure": "a calculated one from the Alexandria database"}, "ground_state": {"method": "r²SCAN", "program": "dft", "energy_above_hull_meV_per_atom": 65, "magnetic_order": "none"}, "notes_on_the_results": {"notes": ["The free electrons' plasma energy is 3.80 eV (4.5 along a, 3.1 along b and 3.7 along c). The plasmon is given for light polarised along a, where the crystal conducts best. That polarisation's ε₁ first rises through zero at 2.36 eV, but with an ε₂ of 11 that is too damped to count as a plasmon. The lowest zero that is sharp, or has little loss, is the plasmon at 17.88 eV.", "Up to 8 eV, the mean ε₂ of the transitions between bands has a local peak of 59 at 0.6 eV. For light polarised along a, the ε₂ of the transitions between bands is already over 1 at 0.3 eV, the lowest energy that is looked at, so no onset is given. A clear window, in which it stays under 1 just above the plasmon, is looked for only where the plasmon lies under 5 eV.", "At 633 nm, by axis, ε is −2.5 + 14i along a, 4.8 + 20i along b and −1.9 + 26i along c. Depending on the polarisation, it reflects 52% along a, 51% along b and 59% along c, a contrast of 8 points.", "The absorption of a small sphere of it in water has no strong, clear peak between 0.5 and 5 eV, but rises to 66 μm² per μm³ by 5 eV. The sphere's plasmon needs ε₁ near −3.5 and a small ε₂.", "From 6.12 eV to 7.67 eV, ε₁ is negative for one polarisation and positive for another, and that is the widest of several such stretches. But to count as hyperbolic it has to be larger in size than ε₂ in both, and no such range is 0.05 eV wide. Within that stretch it comes nearest at 6.48 eV, where ε is −0.49 + 5.6i along a, 0.66 + 5.8i along b and 0.18 + 5.2i along c."]}, "run_times": {"this_property": ["r²SCAN single point with independent-particle optics (11 atoms, 400 k-points, 100-point k-mesh for the optics, 156 bands, k·p interpolation between the k-points): 2.6 min on 4 vCPUs (AMD EPYC)."]}}